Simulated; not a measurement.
{"formula": "AuSc4TeSe2", "space_group": "P2/m", "property": "plasma frequency and Fermi velocity", "method": {"name": "r²SCAN", "program": "The DFT code and BoltzTraP2 26.3.1", "known_error": "In our tests on 28 metals, its plasma frequencies missed the measured ones by 13% in the median and were mostly too high, most of all in the magnets Fe and FeSn, at 1.7 and 2.6 times the measured."}, "notes": ["BoltzTraP2 interpolated the bands from 832 irreducible k-points. The sums over the Fermi surface are at 300 K, without spin–orbit coupling. The plasma frequency is Drude's, unscreened. All electrons are taken to have one mean free path λ, which isn't calculated. Correlations that make electrons heavier are left out."], "values": {"plasma_frequency_eV": 2.86, "rms_fermi_velocity_1e5_m_per_s": 3.52, "resistivity_times_mean_free_path_1e-16_ohm_m2": 22.5, "lowest_plasma_frequency_eV": 2.31, "highest_plasma_frequency_eV": 3.17, "resistivity_times_mean_free_path_along_best_axis_1e-16_ohm_m2": 18.4, "resistivity_times_mean_free_path_along_worst_axis_1e-16_ohm_m2": 33.8}, "structure": {"cell": {"a": 6.827, "b": 3.855, "c": 7.035, "beta": 108.05}, "sites": [["Au", "1a", 0, 0, 0], ["Sc", "2m", 0.2282, 0, 0.7342], ["Sc", "2n", 0.2382, 0.5, 0.2534], ["Te", "1e", 0.5, 0.5, 0], ["Se", "1f", 0, 0.5, 0.5], ["Se", "1g", 0.5, 0, 0.5]], "relaxed_in": "r²SCAN", "starting_structure": "a calculated one from the Alexandria database"}, "ground_state": {"method": "r²SCAN", "program": "dft", "energy_above_hull_meV_per_atom": 80, "magnetic_order": "none"}, "notes_on_the_results": {"notes": ["The plasma frequency is 3.17 eV along b, 3.02 normal to the bc plane and 2.31 along c, with a root mean square of 2.86. On their own k-mesh, these sums have 0.55 states per eV and atom at the Fermi level.", "The resistivity times λ is 18.4 × 10⁻¹⁶ Ω m² along b, 20.4 normal to the bc plane and 33.8 along c, with a harmonic mean of 22.5."]}, "run_times": {"this_property": ["r²SCAN single point with band energies, 5 runs (8 atoms, 250 k-points): from 11 s (bands at 126 k-points) to 25 s (bands at 832 k-points) on 16 vCPUs (AMD EPYC), summing to 78 s.", "BoltzTraP2, band interpolation and Boltzmann transport, 3 runs (8 atoms, 5 bands): from 3 s (126 irreducible k-points) to 5 s (832 irreducible k-points) on 4 vCPUs (AMD EPYC), summing to 12 s.", "Together these used 22 vCPU-minutes."]}}